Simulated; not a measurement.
{"formula": "La5RuAg", "space_group": "C2/c", "property": "plasma frequency and Fermi velocity", "method": {"name": "r²SCAN", "program": "The DFT code and BoltzTraP2 26.3.1", "known_error": "In our tests on 28 metals, its plasma frequencies missed the measured ones by 13% in the median and were mostly too high, most of all in the magnets Fe and FeSn, at 1.7 and 2.6 times the measured."}, "notes": ["BoltzTraP2 interpolated the bands from 2807 irreducible k-points. The sums over the Fermi surface are at 300 K, without spin–orbit coupling. The plasma frequency is Drude's, unscreened. All electrons are taken to have one mean free path λ, which isn't calculated. Correlations that make electrons heavier are left out."], "structure": {"cell": {"a": 10.049, "b": 7.38, "c": 12.374, "beta": 107.57}, "sites": [["La", "4e", 0, 0.0282, 0.25], ["La", "8f", 0.119, 0.3205, 0.5591], ["La", "8f", 0.2408, 0.1843, 0.1321], ["Ru", "4a", 0, 0, 0], ["Ag", "4e", 0, 0.4431, 0.25]], "relaxed_in": "r²SCAN", "starting_structure": "a calculated one from the Alexandria database"}, "values": {"plasma_frequency_eV": 1.99, "rms_fermi_velocity_1e5_m_per_s": 2.38, "resistivity_times_mean_free_path_1e-16_ohm_m2": 31.5, "lowest_plasma_frequency_eV": 1.65, "highest_plasma_frequency_eV": 2.25, "resistivity_times_mean_free_path_along_best_axis_1e-16_ohm_m2": 24.3, "resistivity_times_mean_free_path_along_worst_axis_1e-16_ohm_m2": 44.4}, "ground_state": {"method": "r²SCAN", "program": "dft", "energy_above_hull_meV_per_atom": 104, "magnetic_order": "none"}, "notes_on_the_results": {"notes": ["The plasma frequency is 2.25 eV along b, 2.03 at 18° from the normal to the bc plane and 1.65 at 18° from c, with a root mean square of 1.99. On their own k-mesh, these sums have 0.84 states per eV and atom at the Fermi level.", "The resistivity times λ is 24.3 × 10⁻¹⁶ Ω m² along b, 31.6 at 21° from the normal to the bc plane and 44.4 at 11° from [10−1], with a harmonic mean of 31.5."]}, "run_times": {"this_property": ["r²SCAN single point with band energies, 11 runs (14 atoms, 120 k-points): from 57 s (bands at 368 k-points) to 2.7 min (bands at 1,045 k-points) on 16 vCPUs (Intel Xeon), summing to 21 min.", "BoltzTraP2, band interpolation and Boltzmann transport, 5 runs (14 atoms): from 2 s (11 bands, 57 irreducible k-points) to 37 s (11 bands, 2,807 irreducible k-points) on 4 vCPUs, summing to 50 s.", "Together these used 5.6 vCPU-hours."]}}